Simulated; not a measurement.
{"formula": "PdRhIrS4", "space_group": "Imma", "property": "band gap", "method": {"name": "HSE06, without phonons or spin–orbit coupling", "program": "dft", "known_error": "In our tests HSE06 closed several narrow gaps, of up to 0.3 eV, and an optical one of 0.75 eV. A zero can also be false where the real crystal has a lower symmetry."}, "notes": ["The calculation keeps the crystal's symmetry, so it could miss a gap that needs orbitals or charges to order, or atoms to pair."], "structure": {"cell": {"a": 7.059, "b": 7.098, "c": 9.757}, "sites": [["Pd", "4e", 0, 0.25, 0.627], ["Rh", "4c", 0.25, 0.25, 0.25], ["Ir", "4a", 0, 0, 0], ["S", "8h", 0, 0.0268, 0.2415], ["S", "8i", 0.2216, 0.25, 0.0071]], "relaxed_in": "r²SCAN", "starting_structure": "a calculated one from the Alexandria database"}, "values": {"band_gap_eV": 0.0, "band_gap_with_spin_orbit_eV": null}, "ground_state": {"method": "r²SCAN", "program": "dft", "energy_above_hull_meV_per_atom": 49, "band_gap_eV": 0.0, "band_gap_with_spin_orbit_eV": 0.0, "magnetic_order": "none"}, "notes_on_the_results": {"notes": ["HSE06 with spin–orbit coupling wasn't run, since so plain a metal would have no gap with it either."]}, "run_times": {"this_property": ["HSE06 single point with band energies (14 atoms, 4×4×4 k-mesh, bands at 6 k-points): 27 s on 16 vCPUs (AMD EPYC).", "HSE06 single point (14 atoms, 4×4×4 k-mesh): 22 s on 16 vCPUs (AMD EPYC).", "Together these used 13 vCPU-minutes."]}}